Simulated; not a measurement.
{"series": "Loss of L from LaCp3L as a neutral molecule, in the gas", "what_changes": "the ligand L", "about": "These values are gathered from the members' own records, and the series may have further members that aren't given here. A pair of members is compared in the methods that have both. The methods disagree on it if two put it in opposite orders, each by more than any stated margin, and it's otherwise too close to tell if one is within that margin. Signs are counted likewise. A percentage is null where the mean size is within the margin. Agreement between methods doesn't show that they're right.", "quantities": [{"quantity": "the reaction's enthalpy at 298 K, in kJ/mol", "methods_and_checks": ["Single points, in Gaussian bases, on PBE0-D3(BJ) structures, with shared vibrational and spin–orbit terms. CCSD(T) is in a triple-zeta basis, with MP2's correction to quadruple zeta. A member may never have been made. The check that follows covers only the members that are marked as within it. On 25 measured binding enthalpies of neutral ligands (mostly CO on transition metals, and amines and ethers on group 13), ωB97M-V is off by a mean of 13 kJ/mol (12%), and misses the marks that were set beforehand."], "members": [{"member": "LaCp3(C2H4) (L = C2H4, ethylene)", "ωB97M-V": 37.6, "PBE0-D3(BJ)": 33.8, "r²SCAN-D4": 35.3, "ωB97M(2)": 36.4, "CCSD(T)": 35.9}, {"member": "LaCp3(CO) (L = CO, carbonyl)", "ωB97M-V": 36.7, "PBE0-D3(BJ)": 41.7, "r²SCAN-D4": 46.0, "ωB97M(2)": 40.1, "CCSD(T)": 38.1}, {"member": "LaCp3(PH3) (L = PH3, phosphine)", "ωB97M-V": 47.6, "PBE0-D3(BJ)": 51.1, "r²SCAN-D4": 48.0, "ωB97M(2)": 50.7, "CCSD(T)": 49.8}, {"member": "LaCp3(PMe3) (L = PMe3, trimethylphosphine)", "ωB97M-V": 88.1, "PBE0-D3(BJ)": 90.7, "r²SCAN-D4": 85.0, "ωB97M(2)": 90.1}, {"member": "LaCp3(AsH3) (L = AsH3, arsine)", "ωB97M-V": 41.5, "PBE0-D3(BJ)": 43.1, "r²SCAN-D4": 38.6, "ωB97M(2)": 44.8, "CCSD(T)": 44.4}, {"member": "LaCp3(NH3) (L = NH3, ammine)", "ωB97M-V": 78.1, "PBE0-D3(BJ)": 73.8, "r²SCAN-D4": 76.0, "ωB97M(2)": 78.0, "CCSD(T)": 77.8}, {"member": "LaCp3(NH2Me) (L = NH2Me, methylamine)", "ωB97M-V": 86.5, "PBE0-D3(BJ)": 81.2, "r²SCAN-D4": 82.6, "ωB97M(2)": 86.7, "CCSD(T)": 87.4}, {"member": "LaCp3(NHMe2) (L = NHMe2, dimethylamine)", "ωB97M-V": 86.7, "PBE0-D3(BJ)": 78.9, "r²SCAN-D4": 79.7, "ωB97M(2)": 86.7, "CCSD(T)": 88.3}, {"member": "LaCp3(NMe3) (L = NMe3, trimethylamine)", "ωB97M-V": 81.3, "PBE0-D3(BJ)": 71.2, "r²SCAN-D4": 71.2, "ωB97M(2)": 80.6}, {"member": "LaCp3(py) (L = py, pyridine)", "ωB97M-V": 84.3, "PBE0-D3(BJ)": 77.6, "r²SCAN-D4": 78.8, "ωB97M(2)": 86.2}, {"member": "LaCp3(NCMe) (L = NCMe, acetonitrile)", "ωB97M-V": 67.3, "PBE0-D3(BJ)": 63.0, "r²SCAN-D4": 65.9, "ωB97M(2)": 68.7, "CCSD(T)": 67.5}, {"member": "LaCp3(OH2) (L = OH2, aqua)", "ωB97M-V": 57.0, "PBE0-D3(BJ)": 51.3, "r²SCAN-D4": 56.1, "ωB97M(2)": 55.7, "CCSD(T)": 54.9}, {"member": "LaCp3(thf) (L = thf, tetrahydrofuran)", "ωB97M-V": 81.2, "PBE0-D3(BJ)": 70.4, "r²SCAN-D4": 72.9, "ωB97M(2)": 80.3}, {"member": "LaCp3(SMe2) (L = SMe2, dimethyl sulfide)", "ωB97M-V": 70.9, "PBE0-D3(BJ)": 69.0, "r²SCAN-D4": 67.2, "ωB97M(2)": 72.2, "CCSD(T)": 72.1}], "agreement": {"margin": 4.0, "all methods": {"on_each_member's_sign": {"agree": 14, "disagree": 0}, "on_each_pair's_order": {"agree": 70, "disagree": 1, "too_close_to_tell": 20}}, "PBE0-D3(BJ) against ωB97M-V": {"on_each_member's_sign": {"agree": 14, "disagree": 0}, "on_each_pair's_order": {"agree": 72, "disagree": 0, "too_close_to_tell": 19}, "mean_difference": -3.43, "mean_absolute_difference_as_percent_of_the_mean_size": 7.8, "mean_absolute_difference_in_changes_between_members_as_percent_of_their_mean_size": 26.0}, "r²SCAN-D4 against ωB97M-V": {"on_each_member's_sign": {"agree": 14, "disagree": 0}, "on_each_pair's_order": {"agree": 72, "disagree": 1, "too_close_to_tell": 18}, "mean_difference": -2.96, "mean_absolute_difference_as_percent_of_the_mean_size": 6.4, "mean_absolute_difference_in_changes_between_members_as_percent_of_their_mean_size": 21.8}, "ωB97M(2) against ωB97M-V": {"on_each_member's_sign": {"agree": 14, "disagree": 0}, "on_each_pair's_order": {"agree": 77, "disagree": 0, "too_close_to_tell": 14}, "mean_difference": 0.886, "mean_absolute_difference_as_percent_of_the_mean_size": 2.2, "mean_absolute_difference_in_changes_between_members_as_percent_of_their_mean_size": 8.9}, "CCSD(T) against ωB97M-V": {"on_each_member's_sign": {"agree": 10, "disagree": 0}, "on_each_pair's_order": {"agree": 41, "disagree": 0, "too_close_to_tell": 4}, "mean_difference": 0.63, "mean_absolute_difference_as_percent_of_the_mean_size": 2.4, "mean_absolute_difference_in_changes_between_members_as_percent_of_their_mean_size": 8.1}}}, {"quantity": "the length of the bond that breaks, in Å", "methods_and_checks": ["Relaxed in PBE0-D3(BJ), in the DFT code. On 33 measured gas-phase bond lengths, PBE0-D3(BJ) is off by a mean of 0.009 Å (0.5%), and passes the marks that were set beforehand."], "members": [{"member": "LaCp3(CO) (L = CO, carbonyl)", "PBE0-D3(BJ)": 2.726}, {"member": "LaCp3(PH3) (L = PH3, phosphine)", "PBE0-D3(BJ)": 3.077}, {"member": "LaCp3(PMe3) (L = PMe3, trimethylphosphine)", "PBE0-D3(BJ)": 3.067}, {"member": "LaCp3(AsH3) (L = AsH3, arsine)", "PBE0-D3(BJ)": 3.178}, {"member": "LaCp3(NH3) (L = NH3, ammine)", "PBE0-D3(BJ)": 2.686}, {"member": "LaCp3(NH2Me) (L = NH2Me, methylamine)", "PBE0-D3(BJ)": 2.696}, {"member": "LaCp3(NHMe2) (L = NHMe2, dimethylamine)", "PBE0-D3(BJ)": 2.749}, {"member": "LaCp3(NMe3) (L = NMe3, trimethylamine)", "PBE0-D3(BJ)": 2.83}, {"member": "LaCp3(py) (L = py, pyridine)", "PBE0-D3(BJ)": 2.735}, {"member": "LaCp3(NCMe) (L = NCMe, acetonitrile)", "PBE0-D3(BJ)": 2.675}, {"member": "LaCp3(OH2) (L = OH2, aqua)", "PBE0-D3(BJ)": 2.655}, {"member": "LaCp3(thf) (L = thf, tetrahydrofuran)", "PBE0-D3(BJ)": 2.631}, {"member": "LaCp3(SMe2) (L = SMe2, dimethyl sulfide)", "PBE0-D3(BJ)": 3.067}]}]}